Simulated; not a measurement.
{"material": "amorphous Sb₃₄As₂₂Se₄₄", "nominal_atomic_percent": {"As": 22.0, "Sb": 34.0, "Se": 44.0}, "how_its_cells_were_made": "A learned potential (a NEP) cooled 6 melts of about 100 atoms (starting temperature 1200 K) at 0.7 K/ps, under 0.3 GPa, and another, PET-MAD, annealed them. VASP, in r²SCAN+rVV10 without spin, then relaxed each glass's atoms and volume at 0 K. The melts were cooled under a load, which was chosen to bring six trial glasses near their measured densities. So fast a quench leaves more disorder than a real glass has, and the composition may really crystallise or unmix.", "cell": "Number 5 of 6. One cell's values scatter about the glass's.", "atoms_in_the_cell": {"As": 22, "Sb": 34, "Se": 44}, "structure": {"method": "A learned potential's quench, last relaxed in r²SCAN+rVV10 by our DFT code.", "cubic_cell_side_angstrom": 14.317, "positions_angstrom": {"As": [[12.74, 10.25, 2.19], [7.38, 7.84, 14.01], [7.12, 11.77, 4.22], [4.25, 13.52, 12.89], [8.48, 13.11, 5.78], [5.23, 11.82, 5.8], [4.1, 12.2, 1.33], [5.81, 7.17, 8.63], [6.76, 6.4, 12.0], [2.86, 10.66, 2.77], [7.82, 10.93, 8.06], [2.48, 14.13, 1.43], [2.82, 11.59, 5.05], [5.4, 10.39, 7.78], [12.45, 6.29, 0.92], [8.43, 4.72, 12.71], [6.05, 8.37, 6.49], [9.65, 6.6, 13.87], [0.55, 1.47, 6.77], [1.89, 13.92, 13.4], [4.96, 1.49, 12.42], [11.5, 8.58, 0.83]], "Sb": [[0.85, 6.41, 0.82], [5.15, 1.46, 9.76], [2.27, 4.08, 4.47], [8.39, 9.85, 1.53], [12.29, 9.32, 4.7], [3.37, 7.84, 3.86], [8.22, 7.27, 9.87], [10.07, 4.94, 7.25], [11.29, 2.08, 1.39], [12.81, 14.01, 12.71], [0.42, 1.11, 4.07], [10.9, 1.54, 9.63], [5.28, 9.93, 14.19], [4.23, 3.17, 2.42], [1.34, 2.94, 13.08], [8.3, 13.5, 11.67], [6.23, 4.69, 7.68], [10.93, 11.53, 9.91], [2.44, 7.07, 8.41], [10.68, 13.52, 4.27], [8.68, 3.0, 4.2], [0.73, 12.09, 1.87], [10.84, 12.08, 1.71], [3.51, 7.84, 11.89], [2.17, 4.36, 9.64], [13.04, 6.74, 9.19], [13.76, 12.23, 7.57], [6.04, 13.58, 2.52], [4.92, 0.09, 6.54], [6.73, 6.16, 1.8], [13.06, 3.46, 6.76], [12.58, 9.08, 12.74], [11.84, 5.79, 3.52], [3.45, 12.56, 10.52]], "Se": [[6.14, 9.16, 2.64], [9.82, 4.57, 2.35], [0.89, 3.79, 1.22], [6.18, 3.85, 4.01], [7.34, 0.92, 6.02], [1.29, 5.31, 11.95], [7.25, 3.97, 0.33], [8.39, 4.19, 9.17], [5.87, 13.04, 9.67], [2.38, 9.37, 5.84], [4.06, 0.33, 4.11], [7.24, 1.17, 13.01], [1.57, 8.64, 10.36], [1.19, 11.61, 13.4], [11.1, 11.21, 12.56], [8.74, 0.19, 9.28], [2.64, 2.68, 6.67], [0.89, 7.15, 3.29], [1.84, 11.96, 7.91], [4.19, 5.67, 1.44], [4.77, 4.27, 10.17], [13.01, 10.19, 9.24], [8.32, 9.93, 10.24], [10.91, 7.33, 7.8], [2.87, 8.66, 14.29], [8.11, 5.62, 5.74], [7.44, 11.86, 0.23], [13.19, 2.36, 12.63], [11.24, 1.56, 7.01], [10.79, 7.3, 11.86], [14.17, 12.96, 4.44], [2.66, 0.76, 9.77], [10.29, 7.86, 3.89], [10.98, 11.21, 5.82], [12.64, 13.84, 9.83], [13.16, 4.08, 9.29], [8.31, 9.21, 6.44], [4.97, 9.99, 11.52], [12.46, 2.43, 3.76], [0.2, 6.9, 7.09], [3.7, 5.87, 5.66], [12.68, 14.05, 1.21], [10.36, 0.56, 12.8], [9.14, 0.95, 2.4]]}}, "density": {"method": "The volume that VASP's r²SCAN+rVV10 gave after the learned potential's quench.", "known_error": "It was about 4% under the measured density in 32 chalcogenide glasses and films.", "g_per_cm3": 5.24}, "thermal_conductivity": {"method": "Calculated by the harmonic theory of Allen and Feldman, in r²SCAN+rVV10 without spin, by our plane-wave PAW DFT code. That relaxed the cell's atoms again at its volume, to 0.003 eV/Å, and found its force constants by perturbation theory, at 300 eV and Γ. They were interpolated to 4×4×4 wavevectors. The long-ranged forces of the Born charges are left out in this cell, where the filled and empty levels at that k-point, which may be a defect's, lie within 0.5 eV, and the levels there are smeared by 0.05 eV. A mode's diffusivity sums its couplings to the others by the heat flux, and we gave that sum's delta function a Gaussian's standard deviation of 0.34 meV, which is four spacings of the lower half of the modes. The modes have Bose–Einstein statistics, and the structure is frozen at every temperature. Anharmonicity, the long free paths of sound waves, any electrons' heat and a film's interfaces are left out.", "known_error": "It usually reads low, and it failed its check on changes. For about 35 chalcogenide glasses and films at room temperature, it gave a median of about 0.75 of the measured value, and 0.6 to 1.15 for eight in ten. Most bulk selenides read about 0.7, as did Ge₂Sb₂Te₅, the best-measured film, while one laboratory's films and two Te-rich glasses mostly read high. It followed the changes among bulk Ge–Ga–Se glasses, but among like tellurides it did worse than assuming none. Other temperatures are unchecked, and many such glasses soften or crystallise below 600 K.", "cautions": ["Some of these results are doubtful; see the notes after them."], "at_300_k_w_per_m_k": 0.176, "along_x_y_and_z_at_300_k_w_per_m_k": [0.17, 0.167, 0.193], "by_temperature_w_per_m_k": {"100 K": 0.161, "150 K": 0.17, "200 K": 0.174, "250 K": 0.175, "300 K": 0.176, "400 K": 0.177, "500 K": 0.178, "600 K": 0.178}, "notes_on_the_results": {"cautions": ["In this cell, some interpolated modes away from Γ are imaginary, and are left out.", "In this cell, halving or doubling the Gaussian changes the value at 300 K by 12%.", "In this cell, halving or doubling the Gaussian changes the value at 100 K by 13%."]}}, "run_times": ["r²SCAN+rVV10 relaxation, perturbation theory and Allen–Feldman sums in our DFT code (100 atoms): 960 s on 16 vCPUs (AMD EPYC)."]}